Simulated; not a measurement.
{"formula": "La2PdSn2", "space_group": "C2/m", "property": "orbital make-up of the electronic states", "method": {"name": "r²SCAN, with Löwdin's projections of the states", "program": "our DFT code", "known_error": "In our tests on 61 crystals, our DFT code and VASP agreed within 0.05 eV on a centre and 1 point on a share nine times in ten, but another choice of orbitals often changes a share by 10 to 60% of itself, and typically moves a centre by 0.1 eV, or by 0.3 for an early metal's d and 0.7 for a metal's p."}, "notes": ["Our DFT code projects the states on free atoms' orbitals, made orthogonal by Löwdin's method, and our own script averages over energy, so counts and shares are approximate.", "A shell's centre is the mean energy of the middle 80% of its filled states, over all its element's atoms, and its marks are the means around their 10% and 90% points. Its count includes its share of the bonds, so a formally empty shell has one too.", "Energies are from the Fermi level, and states are counted down to −12 eV, or −17 for La 5d, Sn 5s and Sn 5p. A shell may have gaps between its marks, so its centre is a mean and needn't be a level. Weight in a distant band can pull a mark far out, and the centre too.", "Densities of states are of both spins, and are converged to about 5%, except beside narrow peaks and in dips. Those at the Fermi level are averaged over about 0.1 eV, so beside a steep edge they take in its tail.", "The rest of the states lies in shells that aren't named, such as most elements' outer s, or in no orbital, as between the atoms. Most metals' empty p shells aren't projected on, so their neighbours' counts and shares take in part of that weight.", "The d shell of La is wide enough to take in part of the neighbours' states, so its weight in the filled states and at the Fermi level can be too high.", "The f shell of La is empty in the free atom, so its count is mixed in from other states, and its weight in the filled states and at the Fermi level depends much on the projection.", "These states are calculated without spin–orbit coupling, which would split Sn 5p."], "caution": "The crystal's structure or ground state is in some doubt; see the notes after the results.", "values": {"filled_shells": {"La 5d": {"electrons_per_atom": 2.1, "centre_eV": -2.04, "lower_mark_eV": -6.1, "upper_mark_eV": -0.3}, "La 4f": {"electrons_per_atom": 0.1, "centre_eV": -1.52, "lower_mark_eV": -4.2, "upper_mark_eV": -0.3}, "Pd 4d": {"electrons_per_atom": 9.3, "centre_eV": -3.08, "lower_mark_eV": -3.8, "upper_mark_eV": -1.9}, "Sn 5s": {"electrons_per_atom": 1.3, "centre_eV": -7.44, "lower_mark_eV": -8.5, "upper_mark_eV": -4.3}, "Sn 5p": {"electrons_per_atom": 2.8, "centre_eV": -2.16, "lower_mark_eV": -4.3, "upper_mark_eV": -0.6}}, "states_at_the_fermi_level_per_eV_per_atom": 0.58, "mean_states_per_eV_per_atom_in_ranges_from_the_fermi_level": {"−1.5 to 0 eV": 0.67, "−0.3 to 0 eV": 0.44, "0 to 0.3 eV": 0.82, "0 to 1.5 eV": 0.74}, "shares_at_the_fermi_level_percent": {"La 5d": 62, "Sn 5p": 20, "Pd 4d": 6, "La 4f": 5, "Sn 5s": 1, "the rest": 6}, "states_at_the_fermi_level_per_eV_per_atom_of_its_element": {"La 5d": 0.9, "La 4f": 0.077, "Pd 4d": 0.18, "Sn 5s": 0.018, "Sn 5p": 0.29}}, "structure": {"cell": {"a": 11.428, "b": 4.743, "c": 11.585, "beta": 117.89}, "sites": [["La", "4i", 0.0146, 0, 0.3356], ["La", "4i", 0.1867, 0, 0.1178], ["Pd", "4i", 0.2751, 0, 0.6598], ["Sn", "4i", 0.3513, 0, 0.44], ["Sn", "4i", 0.4782, 0, 0.1178]], "relaxed_in": "r²SCAN", "starting_structure": "a calculated one from the Alexandria database"}, "ground_state": {"method": "r²SCAN", "program": "our DFT code", "energy_above_hull_meV_per_atom": 15, "magnetic_order": "ferromagnetic", "kind_of_order_is_decided_in_this_method": false}, "notes_on_the_results": {"notes": ["Within 1.5 eV of the Fermi level the density of states, per eV and atom and averaged over about 0.1 eV, is highest (1.36) at the upper end of that range. Within 1.5 eV of the Fermi level it is lowest (0.27) at +0.60 eV.", "The remaining notes are on the crystal's structure and ground state.", "The magnetic order is undecided, since the lowest states are too close to rank with confidence. DFT often gives a metal weak moments that the real one lacks, so this one's may not be real."]}, "run_times": {"this_property": ["Our DFT code, r²SCAN single point with density of states (10 atoms, 8×8×8 k-mesh, 15×15×15 k-mesh for the density of states, spin-polarised): 10 min on 16 vCPUs (AMD EPYC)."]}}